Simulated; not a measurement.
{"formula": "AmOCl", "space_group": "P4/nmm", "property": "band gap", "method": {"name": "HSE06, without phonons or spin–orbit coupling", "program": "our DFT code", "known_error": "We have no test on such magnets, and in our tests on four magnetic dioxides of actinides HSE06 missed the measured gap by 0.3 eV on average."}, "notes": ["The least direct gap is taken within one spin.", "With americium this gap may depend on the code: in our one test, of its diiodide, VASP's was 0.4 eV narrower than our DFT code's.", "HSE06 with spin–orbit coupling isn't set up here for magnets.", "Spin–orbit coupling, which is left out, splits a partly filled f shell, and may change this gap markedly.", "The remaining notes are on the crystal's structure and ground state.", "Nearly all the compounds of Am from which the hull is built are copies of like elements' compounds, so a missing competing phase is likelier than usual.", "A partly filled 5f shell has several states in r²SCAN, and a calculation can end in one that is up to 0.1 eV per atom above the lowest, with another gap and another ranking of the magnetic orders. In our tests against measurement, r²SCAN bound trivalent americium too weakly, by about 0.8 eV for each Am atom, and tetravalent by 0.4. So it can make americium divalent where it really isn't.", "The ground state's moments on americium are the spins alone, without the orbital moments that spin–orbit coupling brings. In trivalent americium, the usual kind, the orbital moment cancels the spin, so americium may really have no moment.", "r²SCAN can give a metal moments that are too large, or that the real one lacks, and can choose the wrong order."], "caution": "The crystal's structure or ground state is in some doubt; see the notes after the results.", "structure": {"origin_choice": 2, "cell": {"a": 3.973, "c": 6.937}, "sites": [["Am", "2c", 0.25, 0.25, 0.1755], ["O", "2a", 0.75, 0.25, 0], ["Cl", "2c", 0.25, 0.25, 0.6311]], "relaxed_in": "r²SCAN", "starting_structure": "a measured one from the Crystallography Open Database"}, "values": {"band_gap_eV": 2.25, "gap_type": "indirect, but nearly direct", "valence_top_at": "Z", "conduction_bottom_at": "Γ", "least_direct_gap_eV": 2.26, "least_direct_gap_at": "Γ", "band_gap_with_spin_orbit_eV": null}, "ground_state": {"method": "r²SCAN", "program": "our DFT code", "energy_above_hull_meV_per_atom": 0, "band_gap_eV": 0.0, "band_gap_with_spin_orbit_eV": 0.0, "magnetic_order": "ferromagnetic", "kind_of_order_is_decided_in_this_method": false}, "notes_on_the_results": {"notes": ["Both edges belong to the majority spin.", "The structure was relaxed as a metal's, since r²SCAN leaves it no gap.", "The remaining notes are on the crystal's structure and ground state.", "The magnetic order is undecided, since the lowest states are too close to rank with confidence.", "r²SCAN puts the filled 5f levels of americium too high and the empty ones too low, which can close a gap, and then makes its magnetic order unreliable. Such salts are usually insulators, so the real crystal may well have a gap.", "Spin–orbit coupling takes the ground state's density of states at the Fermi level from 0.33 to 1.28 per eV per atom. So large a change may come from a sharp peak, and is then unreliable."]}, "run_times": {"this_property": ["Our DFT code, HSE06 single point with band energies, 2 runs (6 atoms, 128 k-points, bands at 4 k-points, spin-polarised): 94 s to 2.1 min each on 16 vCPUs (AMD EPYC).", "Our DFT code, PBEsol+U single point, 2 runs (6 atoms, 32 k-points, spin-polarised): 5 to 6 s each on 4 vCPUs (AMD EPYC).", "Our DFT code, PBEsol+U search for the lowest filling of the orbitals (6 atoms, 32 k-points, spin-polarised, light settings): 13 s on 4 vCPUs (AMD EPYC).", "Together these used 61 vCPU-minutes."]}}